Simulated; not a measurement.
{"subject": "Diffusion of one B adatom on monolayer 1T-HfSe₂", "series": ["Adatoms on monolayer 1T-HfSe₂, in which the adatom changes", "B adatoms on free-standing monolayers, in which the monolayer changes"], "substrate": "The cell has Hf₁₆Se₃₂ and one adatom, in 15.02 × 15.02 Å at 60°, and is 18.6 Å high. The sheet is free-standing, with no atom held, and its unstrained r²SCAN+rVV10 lattice constant is 3.755 Å. The clean slab was relaxed in each semilocal method, also from one random shake, which found nothing lower by over 0.02 eV.", "method": {"r²SCAN+rVV10": "Plane-wave PAW in the DFT code, with a cutoff of 450 eV (the middle of a smooth one), 2 × 2 k-points centred on Γ, Gaussian smearing of 0.01 eV extrapolated to zero, and a dipole correction. Spin is collinear, with a free moment. Each site and saddle is converged to 0.03 eV/Å on DFT's own forces, and each saddle's DFT curvature along its path is negative or nearly zero, unless a doubt says otherwise. Forces had an SCF tolerance of 1e-6 eV an atom, which is looser than the default. Each energy had the default, and the program's search for lower electronic states.", "rev-vdW-DF2": "Converged in the same way at its own lattice constant (-0.1%), with a cutoff of 420 eV. r²SCAN+rVV10's points didn't give its barriers, so it had a search of its own, from those paths.", "PBEsol": "Converged in the same way at its own lattice constant (-1.2%), with a cutoff of 420 eV. r²SCAN+rVV10's points didn't give its barriers, so it had a search of its own, from those paths.", "HSE06+D3(BJ)": "Single points on r²SCAN+rVV10's structures, at 420 eV, with the search for lower electronic states. D3 has its published weights, under which its coefficients can jump along a path, so the barriers are HSE06's without it. Only each route's highest saddle was repeated.", "search": "The learned potential PET-MAD-S v1.6.0 and then PET-OMat-S v1.0.0, corrected to this case's 46 r²SCAN+rVV10 points, proposed the structures. From 8 unlike places it found 5 sites and traced 7 paths between sites. Exchange with the surface's atoms isn't covered. Every energy here is DFT's, but which sites a saddle joins, and the stability of each point in other directions, rest on that corrected potential.", "left_out": "The energies have no zero-point or thermal part, and no spin–orbit coupling. The cell is neutral, and the surface has no defects but those named."}, "known_errors": ["Against 87 measured barriers on flat faces, mostly of metals, r²SCAN+rVV10's median error is 26% (0.08 eV), more often too high than too low, which misses our mark of 20%. Between cases that share an adatom or a substrate and differ by over 0.1 eV, it has the right order in 169 of 186 pairs, with a mean error of 47% of the mean difference. The measurements have errors too, and those of different laboratories sometimes differ severalfold. Only 9 of them aren't on metals (Ge(001), Si(001), TiO2(110), graphene), and there the median error is 31% (0.09 eV), or 26% in PBEsol.", "Against 26 measured adsorption energies of metal atoms, nearly all on metals, r²SCAN+rVV10's median error is 26% (0.53 eV; always guessing the measured median gives 15%), and it binds too strongly in 21. That misses our mark of 10%.", "A harder search from other starts, begun on another potential, was made for 10 random cases of this sort. It changed 1 of 8 barriers by over 0.03 eV (+0.03 eV), and 1 more had a value in only one of the searches. Rearranged structures are only met by chance, and it met one over 0.1 eV below the usual search's lowest in none of those cases. In one its lowest site was 0.4 eV (15%) higher.", "In 5 random cases on sheets, a wider cell changed barriers by a mean of 0.01 eV (2% of their mean size) and at most 0.02 eV, and adsorption energies by a mean of 0.03 eV (1% of their mean size) and at most 0.08 eV. In 1 case the larger cell gave no barrier."], "meanings": "An adsorption energy is from the clean slab and the free atom, and is negative where the atom binds. A barrier for hopping is the highest saddle on the lowest route that was found from the adatom's lowest site to a copy of it, less that site's energy. A structure counts as rearranged, and not as a site, if an atom of the slab has left its place, or if the adatom lies over 2 Å below where it would touch the slab from above (by covalent radii).", "doubts": ["Some of these results are doubtful; see the notes after them."], "energies_eV": {"barrier for hopping, in the easiest direction": {"r²SCAN+rVV10": 0.482, "rev-vdW-DF2": 0.59, "PBEsol": 0.793, "HSE06": 0.461}, "adsorption energy": {"r²SCAN+rVV10": -3.195, "rev-vdW-DF2": -3.538, "PBEsol": -4.378, "HSE06+D3(BJ)": -3.265}}, "agreement_between_methods": ["The barrier for hopping spans 0.332 eV among these 4 methods, or 57% of their mean size.", "The adsorption energy spans 1.183 eV among these 4 methods, or 33% of their mean size.", "They agree on the sign of each energy that more than one of them gives."], "rates_per_second": {"about": "At 25, 100, 250 and 400 °C, for crossing one copy of that saddle from the site that its barrier counts from, by transition-state theory with no tunnelling or recrossing. The prefactors haven't been checked against measurements, and an error of 0.1 eV in a barrier changes a rate 49-fold at 25 °C and 5.6-fold at 400 °C.", "hopping, in the easiest direction": {"prefactor": "6.2e12, 7.8e12, 1.1e13, 1.4e13 (assumed to be kT/h, so these rates may be tenfold off or more)", "r²SCAN+rVV10": "4.4e4, 2.4e6, 2.5e8, 3.5e9", "rev-vdW-DF2": "6.6e2, 8.4e4, 2.3e7, 5.4e8", "PBEsol": "2.4e-1, 1.5e2, 2.5e5, 1.6e7", "HSE06": "1.0e5, 4.6e6, 3.9e8, 5.0e9", "fastest_over_slowest": "4.1e5, 3.0e4, 1.6e3, 3.1e2"}}, "routes_in_r²SCAN+rVV10": {"barrier for hopping, in the easiest direction": "Routes of this height span the whole plane. On the corrected potential one of them has 6 moves, of 0.6, 1.6, 1.6, 0.5, 0.5 and 0.6 Å, and advances by (3.8, 0.0) Å."}, "sites_and_saddles_in_r²SCAN+rVV10": {"lowest site": {"place": "0.5 Å from the site above a chalcogen of the lower plane", "nearest_neighbours_A": "2 Se at 2.07, 1 Se at 2.08, 1 Hf at 2.32, 2 Hf at 2.47", "height_over_the_clean_slab's_outermost_atom_A": -1.0, "most_displaced_atom_of_the_slab": "Hf, by 0.56 Å", "adatom's_Bader_charge_e": -0.12, "adatom's_Hirshfeld_moment_muB": 0.0, "atoms_around_the_adatom_A": "B 0.00 0.00 0.00; Se 1.72 -0.68 0.93; Se -1.72 -0.68 0.93; Se 0.00 0.40 -2.04; Hf 0.00 -2.12 -0.93; Hf 1.78 1.68 -0.35; Hf -1.78 1.68 -0.35; Se 0.00 2.93 1.21; Se 0.00 -3.93 0.90; Hf -3.77 -1.68 -0.69; Hf 3.77 -1.68 -0.69"}, "saddle of the hop": {"energy_over_the_lowest_site_eV": 0.482, "place": "beneath the surface", "nearest_neighbours_A": "1 Se at 1.95, 1 Se at 2.06, 1 Hf at 2.28, 1 Hf at 2.44", "height_over_the_clean_slab's_outermost_atom_A": -0.4, "most_displaced_atom_of_the_slab": "Hf, by 0.62 Å", "adatom's_Bader_charge_e": -0.04, "adatom's_Hirshfeld_moment_muB": 0.22, "cell's_moment_muB": 1.0, "highest_filled_and_lowest_empty_level_at_the_sampled_k_points_from_the_vacuum_eV": {"r²SCAN+rVV10": [-5.34, -5.04], "HSE06+D3(BJ)": [-5.47, -4.89]}, "adatom's_rough_share_of_the_motion_along_the_path": 0.48, "atoms_around_the_adatom_A": "B 0.00 0.00 0.00; Se 1.69 -0.11 0.95; Se -2.00 -0.28 0.40; Hf -0.45 -1.37 -1.77; Hf 1.35 1.70 -1.11; Se -0.42 3.05 0.41; Hf -2.16 1.91 -1.23; Se -0.41 0.97 -3.05; Se -0.39 -3.37 0.13; Hf 3.45 -1.36 -1.01; Se 1.67 -2.41 -2.78"}, "other site 1": {"energy_over_the_lowest_site_eV": 0.063, "place": "the site above a chalcogen of the lower plane", "nearest_neighbours_A": "3 Se at 2.07, 3 Hf at 2.52", "height_over_the_clean_slab's_outermost_atom_A": -0.26, "most_displaced_atom_of_the_slab": "Se, by 0.40 Å", "adatom's_Bader_charge_e": 0.03, "adatom's_Hirshfeld_moment_muB": 0.0, "atoms_around_the_adatom_A": "B 0.00 0.00 0.00; Se -1.76 -1.01 0.41; Se 0.00 2.03 0.41; Se 1.76 -1.02 0.41; Hf 1.76 1.02 -1.48; Hf 0.00 -2.03 -1.48; Hf -1.76 1.02 -1.49; Se 0.00 0.00 -3.25"}}, "in_the_other_searches": {"rev-vdW-DF2": {"lowest site": {"place": "the site above a chalcogen of the lower plane", "nearest_neighbours_A": "3 Se at 2.08, 3 Hf at 2.52", "size_of_the_adatom's_moment_muB": 0.0}, "saddle of the easiest hop": {"nearest_neighbours_A": "1 Se at 1.96, 1 Se at 2.05, 1 Hf at 2.22", "size_of_the_adatom's_moment_muB": 0.0}}, "PBEsol": {"lowest site": {"place": "the site above a chalcogen of the lower plane", "nearest_neighbours_A": "3 Se at 2.06, 3 Hf at 2.51", "size_of_the_adatom's_moment_muB": 0.0}, "saddle of the easiest hop": {"place": "0.9 Å from a bond's middle", "nearest_neighbours_A": "1 Se at 1.92, 1 Se at 2.07, 1 Hf at 2.30, 1 Hf at 2.48", "size_of_the_adatom's_moment_muB": 0.0}}}, "clean_surface": {"band_edges_on_a_Γ_centred_3x3_mesh_from_the_vacuum_eV": {"r²SCAN+rVV10": [-5.9, -4.94], "HSE06+D3(BJ)": [-6.1, -4.78]}, "the_same_at_the_k_points_of_the_adatom's_runs,_which_can_miss_the_edges": {"r²SCAN+rVV10": [-5.9, -4.95], "HSE06+D3(BJ)": [-6.1, -4.78]}}, "free_atom": {"moment_muB": {"r²SCAN+rVV10": 1.0, "rev-vdW-DF2": 1.0, "PBEsol": 1.0, "HSE06+D3(BJ)": 1.0}}, "notes_on_the_results": {"doubts": ["The saddle of the hop lies beneath the surface.", "In r²SCAN+rVV10 the lowest site and other site 1 have partly filled or nearly touching levels, so the energy and moment there may depend on the cell and the k-mesh, and no polaron was sought.", "In HSE06+D3(BJ) the lowest site has partly filled or nearly touching levels, so the energy and moment there may depend on the cell and the k-mesh, and no polaron was sought."]}, "run_times": ["r²SCAN+rVV10 scan of a sheet's lattice constant in the DFT code (3 atoms): 20 s on 8 vCPUs (AMD EPYC).", "r²SCAN+rVV10 relaxation of a clean slab (48 atoms): 264 s on 16 vCPUs (AMD EPYC).", "search for sites and paths on the learned potential PET-MAD-S v1.6.0 (49 atoms): 96 s on 8 vCPUs (AMD EPYC).", "r²SCAN+rVV10 single points that steer the search in the DFT code, 6 runs (49 atoms): 9 to 36 s each on one H100.", "search for sites and paths on the learned potential PET-OMat-S v1.0.0, corrected to the DFT points so far, 13 runs (49 atoms): 67 to 313 s each on 8 vCPUs (AMD EPYC, Intel Xeon).", "r²SCAN+rVV10 points that settle a minimum, and its search for lower states, in the DFT code, 3 runs (49 atoms): 33 to 55 s each on one H100.", "r²SCAN+rVV10 points that settle a saddle, and its search for lower states, in the DFT code, 5 runs (49 atoms): 40 to 67 s each on one H100.", "r²SCAN+rVV10 single point of a clean slab, with the search for lower states, in the DFT code (48 atoms): 236 s on 16 vCPUs (AMD EPYC).", "r²SCAN+rVV10 states of a free atom in the DFT code (1 atoms): 117 s on 8 vCPUs (AMD EPYC).", "r²SCAN+rVV10 single point of a clean slab, for its band edges, in the DFT code (48 atoms): 9 s on one H200.", "rev-vdW-DF2 scan of a sheet's lattice constant in the DFT code (3 atoms): 25 s on 8 vCPUs (AMD EPYC).", "rev-vdW-DF2 relaxation of a clean slab, 2 runs (48 atoms): 17 to 152 s each on 16 vCPUs (AMD EPYC).", "rev-vdW-DF2 single point of a clean slab, with the search for lower states, in the DFT code (48 atoms): 123 s on 16 vCPUs (AMD EPYC).", "rev-vdW-DF2 states of a free atom in the DFT code (1 atoms): 83 s on 8 vCPUs (AMD EPYC).", "rev-vdW-DF2 points that settle a minimum, and its search for lower states, in the DFT code, 2 runs (49 atoms): 31 to 41 s each on one H100.", "rev-vdW-DF2 points that settle a saddle, and its search for lower states, in the DFT code, 4 runs (49 atoms): 33 to 73 s each on one H100.", "rev-vdW-DF2 single points that steer the search in the DFT code, 2 runs (49 atoms): 11 to 12 s each on one H100.", "PBEsol scan of a sheet's lattice constant in the DFT code (3 atoms): 18 s on 8 vCPUs (AMD EPYC).", "PBEsol relaxation of a clean slab, 2 runs (48 atoms): 10 to 121 s each on 16 vCPUs (AMD EPYC).", "PBEsol single point of a clean slab, with the search for lower states, in the DFT code (48 atoms): 105 s on 16 vCPUs (AMD EPYC).", "PBEsol states of a free atom in the DFT code (1 atoms): 43 s on 8 vCPUs (AMD EPYC).", "PBEsol points that settle a minimum, and its search for lower states, in the DFT code, 2 runs (49 atoms): 37 to 65 s each on one H100.", "PBEsol points that settle a saddle, and its search for lower states, in the DFT code, 2 runs (49 atoms): 34 to 38 s each on one H100.", "PBEsol single points that steer the search in the DFT code, 2 runs (49 atoms): 9 to 13 s each on one H100.", "HSE06+D3(BJ) single point of a clean slab, with the search for lower states, in the DFT code (48 atoms): 45 s on one H200.", "HSE06+D3(BJ) states of a free atom in the DFT code (1 atoms): 96 s on 8 vCPUs (AMD EPYC).", "HSE06+D3(BJ) single point of a clean slab, for its band edges, in the DFT code (48 atoms): 15 s on one H200.", "HSE06+D3(BJ) single points, with the search for lower states, in the DFT code (49 atoms): 74 s on one H100."]}